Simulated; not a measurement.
{"formula": "AgNi2S4", "space_group": "Fd-3m", "property": "band gap", "method": {"name": "HSE06, without phonons or spin–orbit coupling", "program": "dft", "known_error": "In our tests HSE06 and r²SCAN disagreed on which magnets are half-metals, as on Co₂MnSi and Co₂FeSi, and we have no test of one spin's gap against measurement."}, "notes": ["HSE06 exaggerates a metal's splitting of the spins, and can make a half-metal of one that really has no such gap, or no moments.", "The calculation keeps the crystal's symmetry, so it could miss a gap that needs orbitals or charges to order, or atoms to pair.", "The remaining notes are on the crystal's structure and ground state.", "Without a U, r²SCAN can turn an insulating sulfide or selenide with moments into a metal, as r²SCAN did GaV₄S₈ in our tests, though most such metals had no gap in HSE06 either.", "r²SCAN can give a metal moments that are too large, or that the real one lacks, and can choose the wrong order."], "caution": "The crystal's structure or ground state is in some doubt; see the notes after the results.", "structure": {"origin_choice": 2, "cell": {"a": 9.837}, "sites": [["Ag", "8a", 0.125, 0.125, 0.125], ["Ni", "16d", 0.5, 0.5, 0.5], ["S", "32e", 0.2673, 0.2673, 0.2673]], "relaxed_in": "r²SCAN", "starting_structure": "a calculated one from the Alexandria database"}, "values": {"band_gap_eV": 0.0, "gap_of_one_spin_eV": 1.59, "sizes_of_the_largest_moments_within_atomic_spheres_μB": {"Ni": 0.94, "S": 0.14, "Ag": 0.1}}, "ground_state": {"method": "r²SCAN", "program": "dft", "energy_above_hull_meV_per_atom": 58, "band_gap_eV": 0.0, "magnetic_order": "ferromagnetic"}, "notes_on_the_results": {"notes": ["It is a half-metal in HSE06: the minority spin has a gap of 1.59 eV, with the Fermi level about 0.3 eV above the gap's lower edge.", "In r²SCAN it is a half-metal too.", "The remaining notes are on the crystal's structure and ground state.", "The Ni ions lie on a symmetry axis and, by a rough count from the net moment, may have their d level partly filled, and no run started from a Jahn–Teller distortion that alternates from ion to ion. So r²SCAN could have missed a gap that needs such a distortion, or an order of the orbitals or charges."]}, "run_times": {"this_property": ["HSE06 single point with band energies, 2 runs (14 atoms, 4×4×4 k-mesh, bands at 3 k-points, spin-polarised): 56 s each on 16 vCPUs (AMD EPYC).", "PBEsol+U single point, 6 runs (14 atoms, 16 k-points, spin-polarised): 6 to 15 s each on 4 vCPUs (AMD EPYC), summing to 57 s.", "PBEsol+U search for the lowest filling of the orbitals (14 atoms, 16 k-points, spin-polarised, light settings): 55 s on 4 vCPUs (AMD EPYC).", "Together these used 37 vCPU-minutes."]}}